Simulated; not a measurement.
{"material": "amorphous Al₄₇Si₃₅Ba₁₈ oxide", "nominal_atomic_percent": {"Al": 18.18, "Ba": 6.96, "O": 61.32, "Si": 13.54}, "how_its_cells_were_made": "The learned potential PET-MAD-S 1.6 cooled 6 melts of about 100 atoms (starting temperature 4000 to 4400 K) at 89 to 96 K/ps, with its pressure corrected to DFT's, to 45% of their starting temperature, and then to 300 K in a few ps. VASP, in r²SCAN+rVV10 without spin, then relaxed each glass's atoms and volume at 0 K. Springs kept the hot anions from pairing. So fast a quench leaves more disorder than a real glass has, and the composition may really crystallise or unmix.", "cell": "Number 2 of 6. One cell's values scatter about the glass's.", "atoms_in_the_cell": {"Al": 18, "Ba": 7, "O": 62, "Si": 14}, "structure": {"method": "A learned potential's quench, last relaxed in r²SCAN+rVV10 by our DFT code.", "cubic_cell_side_angstrom": 11.441, "positions_angstrom": {"Al": [[1.89, 3.86, 5.32], [4.44, 10.85, 0.38], [7.54, 10.33, 1.42], [1.41, 5.43, 7.85], [5.5, 8.9, 2.7], [6.26, 1.41, 6.62], [9.0, 11.32, 9.96], [7.64, 3.06, 5.04], [4.9, 2.06, 1.48], [4.33, 8.78, 7.49], [1.48, 9.55, 6.66], [9.46, 6.37, 0.3], [10.36, 3.4, 0.43], [9.42, 5.6, 4.58], [5.37, 7.18, 10.28], [2.51, 1.0, 6.34], [9.23, 1.4, 7.45], [9.02, 9.73, 7.23]], "Ba": [[2.21, 10.97, 3.05], [10.0, 9.79, 3.83], [0.4, 8.54, 10.33], [3.54, 6.68, 4.76], [6.9, 3.21, 10.52], [2.32, 3.68, 10.98], [7.4, 6.62, 6.82]], "O": [[3.7, 1.37, 5.16], [1.15, 5.98, 2.94], [1.53, 2.49, 6.46], [9.63, 8.13, 7.64], [9.72, 11.25, 6.93], [8.07, 10.27, 11.18], [8.46, 0.1, 2.24], [2.95, 0.76, 8.21], [4.59, 3.12, 0.15], [8.06, 4.71, 5.24], [8.73, 7.06, 3.87], [10.3, 4.72, 3.42], [2.92, 5.39, 8.78], [0.78, 3.92, 8.55], [4.35, 7.58, 8.82], [0.42, 6.86, 8.11], [8.02, 2.33, 3.56], [6.25, 11.22, 6.2], [11.34, 2.15, 11.07], [1.29, 10.1, 8.38], [5.8, 9.98, 1.27], [1.17, 3.49, 3.82], [1.69, 11.04, 5.79], [7.89, 2.04, 6.51], [5.88, 2.69, 5.4], [6.62, 1.63, 1.29], [9.02, 2.48, 1.07], [5.62, 8.58, 6.31], [8.12, 8.87, 2.17], [8.06, 6.35, 1.33], [2.88, 8.54, 6.58], [3.93, 0.6, 1.51], [5.42, 1.52, 8.13], [0.67, 8.64, 2.89], [0.3, 4.03, 1.36], [4.89, 5.84, 6.88], [8.48, 9.88, 8.93], [0.38, 0.13, 1.47], [4.79, 0.29, 10.36], [3.77, 8.52, 2.52], [0.47, 1.22, 8.4], [8.01, 9.32, 5.83], [10.33, 2.71, 7.07], [0.12, 8.62, 6.06], [10.6, 11.05, 10.57], [9.26, 7.82, 10.62], [3.6, 3.99, 5.05], [3.25, 9.56, 0.16], [6.73, 8.17, 10.03], [1.63, 0.27, 10.54], [1.6, 5.33, 6.15], [4.7, 2.78, 3.03], [1.95, 7.4, 0.89], [8.61, 1.31, 9.13], [4.51, 7.21, 0.31], [5.96, 9.87, 4.03], [10.23, 6.23, 6.0], [9.65, 4.78, 11.05], [4.62, 10.29, 8.22], [6.19, 7.32, 2.99], [10.9, 7.02, 1.09], [5.52, 5.56, 9.52]], "Si": [[3.39, 8.16, 0.96], [8.12, 8.88, 10.22], [4.38, 5.93, 8.37], [6.44, 9.78, 5.56], [4.57, 0.32, 8.78], [4.45, 2.71, 4.58], [8.05, 1.69, 2.1], [0.34, 4.51, 2.89], [0.73, 7.3, 2.04], [7.77, 7.31, 2.59], [0.2, 0.59, 11.41], [0.35, 2.66, 7.66], [10.87, 7.39, 6.9], [1.54, 0.15, 8.94]]}}, "density": {"method": "The volume that VASP's r²SCAN+rVV10 gave after the learned potential's quench.", "known_error": "It was 4% from the measured density (root mean square) in 45 oxide glasses and dense films.", "g_per_cm3": 3.14}, "thermal_conductivity": {"method": "Calculated by the harmonic theory of Allen and Feldman, in r²SCAN+rVV10 without spin, by our plane-wave PAW DFT code. That relaxed the cell's atoms again at its volume, to 0.003 eV/Å, and found its force constants by perturbation theory, at 500 eV and Γ. They were interpolated to 4×4×4 wavevectors, with the long-ranged forces of the Born charges. A mode's diffusivity sums its couplings to the others by the heat flux, and we gave that sum's delta function a Gaussian's standard deviation of 1.3 meV, which is four spacings of the lower half of the modes. The modes have Bose–Einstein statistics, and the structure is frozen at every temperature. Anharmonicity, the long free paths of sound waves, any electrons' heat and a film's interfaces are left out.", "known_error": "It usually reads low, and it failed its check on films. For about 55 bulk oxide glasses at room temperature, it gave a median 0.8 of the measured value, and 0.65 to 1.1 for eight in ten. About a quarter of those were measured as diffusivities, which we multiplied by our own heat capacities. For 19 oxide and nitride films the median was 0.8 too, but that range was 0.5 to 1.6, and it predicted the changes between one laboratory's films no better than assuming none. In–Zn and In–Ga–Zn oxides read 0.45 to 0.75, and no oxide of Hf or Zr could be checked. Other temperatures are nearly unchecked, and the cold values can be much lower still, as Si₃N₄'s was at 100 K.", "at_300_k_w_per_m_k": 0.774, "along_x_y_and_z_at_300_k_w_per_m_k": [0.858, 0.774, 0.691], "by_temperature_w_per_m_k": {"100 K": 0.395, "150 K": 0.544, "200 K": 0.647, "250 K": 0.72, "300 K": 0.774, "400 K": 0.846, "500 K": 0.889, "600 K": 0.917}}, "dielectric_response": {"method": "Perturbation theory in r²SCAN+rVV10 by our DFT code, on a shifted 2×2×2 mesh, with the ions' part from the harmonic modes at Γ. One soft mode can dominate that part in a cell.", "known_error": "These weren't themselves checked against measurements. In 356 oxide cells both constants were a median 2% above those of a method in VASP, whose static constant erred by about 25% against measured oxides. That one was 1.6 to 1.8 times too high for five of nine films with much La or Zr, and only 0.4 to 0.6 of the four highest measured constants, those of Nb₂O₅, SrTa₂O₆, LaLuO₃ and a bismuth borate.", "electronic_dielectric_constant": 2.5, "static_dielectric_constant": 7.47, "mean_born_charges_e": {"Al": 2.61, "Ba": 2.59, "O": -1.73, "Si": 3.02}}, "run_times": ["r²SCAN+rVV10 relaxation, perturbation theory with a field and Allen–Feldman sums in our DFT code (101 atoms): 518 s on 16 vCPUs (AMD EPYC)."]}